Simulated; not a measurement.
{"formula": "RbAgCu2I4", "space_group": "I222", "property": "relaxed structure and formation energy", "method": {"name": "r²SCAN+rVV10", "program": "our DFT code"}, "notes": ["A learned potential took the relaxation's first steps, and DFT finished it. No distortion of lower symmetry was looked for, except any that an order of spins or orbitals brings, so the crystal may be unstable against one.", "The values with spin–orbit coupling rest on a further run, with no atom moved. All the others leave it out. In our tests on six compounds, our DFT code and VASP differed by 0.01 eV per atom on average in the coupling's effect on the formation energy.", "The hull is built from a list of measured and predicted phases of these elements, in the same method. Most of those were relaxed by a learned potential and then loosely by DFT, which in a few left the potential's cell as it was.", "In our tests the cohesive energies of 22 transition metals missed by 0.4 eV per atom on average, and a compound carries its elements' errors in proportion.", "The formation energy is relative to bcc Rb, fcc Ag, fcc Cu and solid I₂.", "Our list of phases has no other structure of this formula, so none was compared.", "r²SCAN binds monovalent Cu in halides too weakly against divalent Cu and the metal, by 0.3 to 0.5 eV for each Cu atom in our tests against measurement. So it makes the real CuCl, CuBr and CuI unstable, and halides with less Cu too stable.", "r²SCAN+rVV10 puts Cu's and Ag's filled d levels too high, so such a compound's gap is typically 1 to 2 eV too narrow, and can close."], "values": {"formation_energy_eV_per_atom": -0.528, "energy_above_hull_meV_per_atom": 71, "cohesive_energy_eV_per_atom": 2.79, "band_gap_eV": 2.47, "gap_is_direct": false, "least_direct_gap_eV": 2.92, "density_g_per_cm3": 4.93, "volume_Å3_per_atom": 34.85, "magnetic_order": "none", "formation_energy_with_spin_orbit_eV_per_atom": -0.514, "band_gap_with_spin_orbit_eV": 2.45, "least_direct_gap_with_spin_orbit_eV": 2.84, "dimensions_of_bonding": 3, "is_polar": false, "nearest_neighbours_Å": {"Cu–I": 2.44, "Ag–I": 2.85, "Rb–I": 3.68}, "neighbours": {"Rb": "8 I (4 at 3.68 and 4 at 3.70 Å)", "Ag": "4 I at 2.85 Å [AgI₄ tetrahedron, angles 100 to 114°]", "Cu": "2 I at 2.44 Å and 1 Cu at 2.51 Å [4 more I at 3.67 to 3.71 Å]", "I": "1 Cu at 2.44 Å, 1 Ag at 2.85 Å (Cu–I–Ag 95°) and 2 Rb at 3.68 and 3.70 Å"}, "shortest_distances_of_other_pairs_Å": {"Ag–Cu": 3.9}, "lowest_mixture_of_other_formulas": [{"formula": "Cu4I5", "space_group": "I-4", "share_of_atoms": 0.45, "formation_energy_eV_per_atom": -0.215, "structure_is_from": "OQMD"}, {"formula": "Rb2AgI3", "space_group": "Pnma", "share_of_atoms": 0.375, "formation_energy_eV_per_atom": -1.249, "structure_is_from": "the Materials Project"}, {"formula": "AgI", "space_group": "P6_3mc", "share_of_atoms": 0.125, "formation_energy_eV_per_atom": -0.269, "structure_is_from": "the Materials Project"}, {"formula": "Cu", "share_of_atoms": 0.05}], "energy_above_that_mixture_meV_per_atom": 71}, "structure": {"cell": {"a": 7.391, "b": 8.627, "c": 8.745}, "sites": [["Rb", "2a", 0, 0, 0], ["Ag", "2c", 0, 0, 0.5], ["Cu", "4j", 0, 0.5, 0.1435], ["I", "8k", 0.247, 0.1793, 0.3226]], "relaxed_in": "r²SCAN+rVV10", "before_relaxation": {"source": "a calculated one from the Alexandria database", "space_group": "I222", "cell": {"a": 7.471, "b": 9.042, "c": 9.295}, "sites": [["Rb", "2a", 0, 0, 0], ["Ag", "2c", 0, 0, 0.5], ["Cu", "4j", 0, 0.5, 0.1393], ["I", "8k", 0.2468, 0.17, 0.3277]]}}, "notes_on_the_results": {"notes": ["No moments survive from a start with parallel spins.", "The band gap is indirect, from the zone-boundary point k = (0, 0, 1) to Γ. The least direct gap lies at Γ. Here k is in the reciprocal axes of the conventional cell."], "on_the_method": {"known_error": "On compounds with a large volume per atom in our tests, it missed measured formation enthalpies by 0.06 eV per atom and volumes by 1.7% on average. Its competing phases and elements may have used any of our builds. Put on one zero, their energies agreed within 0.13 meV per atom in nine of ten, but about one magnetic run in fifty ended in another state."}}, "run_times": {"relaxation_and_ground_state": ["The learned potential PET-MAD, first guess at the structure, which DFT may not use (8 atoms): 13 s on 4 vCPUs (AMD EPYC).", "Our DFT code, r²SCAN+rVV10 single point, 3 runs (8 atoms): from 19 s (3×3×3 k-mesh) to 39 s (144 k-points) on 4 vCPUs (Intel Xeon), summing to 86 s.", "Our DFT code, r²SCAN+rVV10 relaxation (8 atoms, 32 k-points, 6 steps): 29 s on 4 vCPUs (Intel Xeon).", "Our DFT code, r²SCAN+rVV10 single point with band energies, 3 runs (8 atoms, 32 k-points): from 24 s (bands at 17 k-points) to 33 s (bands at 52 k-points) on 4 vCPUs (Intel Xeon), summing to 85 s.", "Our DFT code, r²SCAN+rVV10+SOC single point with band energies (8 atoms, 3×3×3 k-mesh, bands at 11 k-points): 15 s on 16 vCPUs (Intel Xeon).", "Together these used 18 vCPU-minutes."]}}